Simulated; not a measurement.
{"formula": "Ba6Bi3O2", "space_group": "I4/mmm", "property": "optical response and colour of a metal", "method": {"name": "r²SCAN+rVV10", "program": "dft", "known_error": "In our tests on 21 metals, its reflectance near 633 nm missed the measured one by 4 percentage points in the median, but by 19 to 28 in copper, TiN and AuAl₂, and in an earlier test by 38 in VN."}, "notes": ["The spectrum is that of independent particles, without local fields or spin–orbit coupling. The free electrons' damping isn't calculated, but taken as 0.1 eV. The transitions between bands are smeared by 0.1 eV, and their lifetimes, which would smooth peaks and dips, are left out.", "A reflectance is a flat surface's at normal incidence, and the colour is that of its mirror reflection in daylight. They and ε are means over polarisations. The film is free-standing and has that mean ε, and the sunlight is AM1.5G. The sphere is far smaller than the wavelength, and a value for a range is a mean over photon energy.", "The lowest plasmon is taken as the first energy at which ε₁ rises through zero with an ε₂ under 2, or under 5 if that zero is sharp. The strongest peak of energy loss can lie far higher."], "caution": "The crystal's structure or ground state is in some doubt; see the notes after the results.", "structure": {"cell": {"a": 5.301, "c": 28.404}, "sites": [["Ba", "4e", 0, 0, 0.3052], ["Ba", "8g", 0, 0.5, 0.0857], ["Bi", "2a", 0, 0, 0], ["Bi", "4e", 0, 0, 0.1753], ["O", "4e", 0, 0, 0.3944]], "relaxed_in": "r²SCAN+rVV10", "starting_structure": "a calculated one from the Alexandria database"}, "values": {"unscreened_plasma_energy_of_free_electrons_eV": 1.61, "least_unscreened_plasma_energy_over_polarisations_eV": 0.27, "polarisation_of_plasmon_and_onset": "across c", "lowest_plasmon_eV": 1.01, "interband_onset_eV": null, "width_of_clear_window_above_plasmon_eV": 0.83, "reflectance_percent": {"450 nm": 28, "550 nm": 26, "633 nm": 25, "650 nm": 24}, "permittivity_at_633_nm": {"ε1": 8.2, "ε2": 2.5}, "interband_ε2": {"0.5 eV": 17, "0.75 eV": 4.6, "1 eV": 1.9, "1.25 eV": 0.81, "1.5 eV": 0.27, "2 eV": 2.7, "3 eV": 6.3, "5 eV": 6.2}, "colour_CIELAB": {"L*": 58, "a*": -1, "b*": -4, "C*": 4}, "sunlight_absorbed_by_an_opaque_piece_percent": 74, "daylight_through_a_10_nm_film_percent": 63, "width_of_hyperbolic_range_eV": 0.0, "absorption_of_a_small_sphere_in_water_um2_per_um3": {"400 to 700 nm": 7.8, "700 to 1350 nm": 4.0}, "mean_interband_ε2_from_800_to_2500_nm": 3.6}, "ground_state": {"method": "r²SCAN+rVV10", "program": "dft", "energy_above_hull_meV_per_atom": 64, "magnetic_order": "none"}, "notes_on_the_results": {"notes": ["The free electrons' plasma energy is 1.61 eV (2.0 across c and 0.3 along c). The plasmon is given for light polarised across c, where the crystal conducts best. With the transitions between bands, the lowest plasmon lies at 1.01 eV, where that polarisation's ε₁ rises through zero and ε₂, with the free electrons' part, is 1.1. By axis, the lowest plasmons are: 1.01 eV across c and none under 8 eV (a zero at 1.00 eV is too damped) along c.", "Up to 8 eV, the mean ε₂ of the transitions between bands has a local peak of 8.5 at 3.9 eV. For light polarised across c, the ε₂ of the transitions between bands is already over 1 at 0.3 eV, the lowest energy that is looked at, so no onset is given. But it falls under 1 higher up. Counting only energies below 5 eV, it stays there longest from 0.93 eV, and that stretch ends at 1.84 eV. It stays under 1 from the plasmon up to 1.84 eV, which is a clear window of 0.83 eV.", "At 633 nm, depending on the polarisation, it reflects 23% across c and 27% along c, a contrast of 4 points.", "Between 0.5 and 5 eV, a small sphere of it in water absorbs with its most prominent peak at 0.85 eV, where its cross-section for each volume is 33 μm² per μm³ and ε is −3.1 + 2.1i for the polarisation that absorbs most. By 5 eV that cross-section has risen further, to 57. The sphere's plasmon needs ε₁ near −3.5 and a small ε₂.", "From 5.37 eV to 5.71 eV, ε₁ is negative for one polarisation and positive for another, and that is the widest of several such stretches. But to count as hyperbolic it has to be larger in size than ε₂ in both, and no such range is 0.05 eV wide. Within that stretch it comes nearest at 5.48 eV, where ε is −0.33 + 5.4i across c and 0.40 + 5.7i along c.", "The remaining notes are on the crystal's structure and ground state.", "Spin–orbit coupling takes the ground state's density of states at the Fermi level from 0.54 to 0.36 per eV per atom. So large a change may come from a sharp peak, and is then unreliable."]}, "run_times": {"this_property": ["r²SCAN+rVV10 single point with independent-particle optics (11 atoms, 144 k-points, 136 empty bands): 53 min on 4 vCPUs (AMD EPYC)."]}}